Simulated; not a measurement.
{"material": "amorphous As₃₂Ge₁₀S₅₈", "nominal_atomic_percent": {"As": 32.0, "Ge": 10.0, "S": 58.0}, "how_its_cells_were_made": "A learned potential (a NEP) cooled 6 melts of about 100 atoms (starting temperature 1200 K) at 0.7 K/ps, under 0.3 GPa, and another, PET-MAD, annealed them. VASP, in r²SCAN+rVV10 without spin, then relaxed each glass's atoms and volume at 0 K. The melts were cooled under a load, which was chosen to bring six trial glasses near their measured densities. So fast a quench leaves more disorder than a real glass has, and the composition may really crystallise or unmix.", "cell": "Number 5 of 6. One cell's values scatter about the glass's.", "atoms_in_the_cell": {"As": 32, "Ge": 10, "S": 58}, "structure": {"method": "A learned potential's quench, last relaxed in r²SCAN+rVV10 by our DFT code.", "cubic_cell_side_angstrom": 14.034, "positions_angstrom": {"As": [[8.04, 12.46, 9.85], [0.85, 8.37, 7.02], [12.61, 8.15, 0.55], [3.88, 9.74, 7.24], [11.57, 4.57, 0.61], [7.06, 3.24, 9.66], [3.24, 2.43, 2.07], [10.33, 11.6, 9.19], [13.04, 12.27, 0.07], [5.79, 2.25, 2.33], [11.05, 10.91, 3.45], [0.61, 7.69, 3.51], [2.23, 6.88, 8.64], [4.0, 13.23, 3.25], [0.52, 11.45, 11.11], [3.94, 3.47, 7.98], [3.61, 1.2, 7.04], [0.76, 3.81, 6.06], [7.41, 6.98, 2.22], [2.86, 9.99, 1.85], [9.62, 8.09, 4.38], [3.35, 6.61, 1.54], [5.34, 0.12, 10.2], [7.68, 4.7, 11.63], [2.5, 9.92, 10.53], [4.84, 1.32, 13.22], [9.9, 4.86, 5.69], [3.09, 0.16, 9.26], [8.93, 0.39, 8.52], [13.54, 2.88, 12.39], [5.97, 4.29, 0.95], [7.97, 8.03, 11.27]], "Ge": [[10.63, 2.43, 3.93], [11.25, 11.28, 11.45], [0.59, 2.97, 9.01], [8.06, 11.11, 12.8], [5.78, 9.72, 0.9], [8.33, 11.31, 5.32], [12.27, 13.65, 2.91], [0.85, 5.58, 13.62], [6.05, 13.09, 6.0], [8.91, 6.11, 8.77]], "S": [[7.34, 11.3, 0.87], [2.05, 10.54, 8.38], [8.38, 13.16, 12.0], [1.11, 11.9, 13.26], [9.01, 2.15, 9.96], [5.98, 1.01, 7.02], [2.61, 3.44, 9.84], [9.17, 2.81, 5.75], [2.9, 4.57, 6.32], [4.25, 7.83, 8.38], [4.49, 12.42, 9.08], [2.52, 8.97, 5.63], [7.73, 9.37, 4.36], [9.85, 1.99, 2.06], [11.98, 13.21, 12.33], [8.39, 8.26, 8.99], [9.63, 5.42, 10.76], [0.75, 7.77, 13.97], [1.46, 7.91, 10.53], [12.59, 7.23, 2.65], [4.86, 9.69, 2.94], [6.61, 7.75, 0.23], [12.28, 1.07, 4.6], [3.02, 5.16, 13.81], [8.29, 6.27, 5.09], [3.91, 10.23, 13.86], [11.54, 6.56, 13.43], [7.33, 4.75, 7.99], [10.49, 11.42, 5.64], [6.31, 6.44, 11.11], [10.02, 10.06, 12.89], [2.22, 12.03, 2.57], [13.79, 4.71, 7.9], [1.9, 5.87, 3.1], [7.46, 13.07, 4.25], [0.11, 4.95, 11.62], [0.85, 1.73, 7.16], [13.97, 6.82, 5.48], [11.33, 3.18, 12.87], [2.68, 0.99, 3.72], [6.31, 0.72, 0.82], [8.07, 4.95, 1.51], [4.94, 5.38, 2.65], [13.81, 4.28, 1.06], [9.6, 7.66, 2.19], [7.11, 11.48, 7.17], [13.17, 1.96, 10.31], [10.31, 12.76, 2.35], [4.02, 12.4, 5.39], [13.15, 11.68, 3.64], [4.66, 13.36, 12.21], [10.76, 5.84, 7.48], [12.98, 9.84, 11.34], [2.9, 1.07, 0.32], [6.64, 9.89, 11.5], [11.52, 4.58, 4.28], [13.44, 0.23, 1.13], [11.06, 13.73, 8.94]]}}, "density": {"method": "The volume that VASP's r²SCAN+rVV10 gave after the learned potential's quench.", "known_error": "It was about 4% under the measured density in 32 chalcogenide glasses and films.", "g_per_cm3": 2.99}, "thermal_conductivity": {"method": "Calculated by the harmonic theory of Allen and Feldman, in r²SCAN+rVV10 without spin, by our plane-wave PAW DFT code. That relaxed the cell's atoms again at its volume, to 0.003 eV/Å, and found its force constants by perturbation theory, at 300 eV and Γ. They were interpolated to 4×4×4 wavevectors, with the long-ranged forces of the Born charges. A mode's diffusivity sums its couplings to the others by the heat flux, and we gave that sum's delta function a Gaussian's standard deviation of 0.58 meV, which is four spacings of the lower half of the modes. The modes have Bose–Einstein statistics, and the structure is frozen at every temperature. Anharmonicity, the long free paths of sound waves, any electrons' heat and a film's interfaces are left out.", "known_error": "It usually reads low, and it failed its check on changes. For about 35 chalcogenide glasses and films at room temperature, it gave a median of about 0.75 of the measured value, and 0.6 to 1.15 for eight in ten. Most bulk selenides read about 0.7, as did Ge₂Sb₂Te₅, the best-measured film, while one laboratory's films and two Te-rich glasses mostly read high. It followed the changes among bulk Ge–Ga–Se glasses, but among like tellurides it did worse than assuming none. Other temperatures are unchecked, and many such glasses soften or crystallise below 600 K.", "at_300_k_w_per_m_k": 0.177, "along_x_y_and_z_at_300_k_w_per_m_k": [0.135, 0.204, 0.192], "by_temperature_w_per_m_k": {"100 K": 0.145, "150 K": 0.161, "200 K": 0.169, "250 K": 0.174, "300 K": 0.177, "400 K": 0.18, "500 K": 0.182, "600 K": 0.183}}, "dielectric_response": {"method": "Perturbation theory in r²SCAN+rVV10 by our DFT code, on one shifted k-point, with the ions' part from the harmonic modes at Γ. One soft mode can dominate that part in a cell.", "known_error": "These weren't checked against measurements, and defect levels in a quenched cell's gap can inflate them. In 99 chalcogenide cells the electronic constant was a median 6% above that of a method in VASP, and the static one 9%.", "electronic_dielectric_constant": 5.5, "static_dielectric_constant": 7.72, "mean_born_charges_e": {"As": 1.5, "Ge": 2.61, "S": -1.28}}, "run_times": ["r²SCAN+rVV10 relaxation, perturbation theory with a field and Allen–Feldman sums in our DFT code (100 atoms): 599 s on 16 vCPUs (AMD EPYC)."]}